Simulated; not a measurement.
{"formula": "La12YCo7", "space_group": "R-3", "property": "magnetic ground state among collinear orders", "method": {"name": "r²SCAN", "program": "dft", "known_error": "On metals of V to Ni other than oxides and halides in our tests, it told rightly whether a magnet has a net moment or is an antiferromagnet in 82 of 96, made strong magnets' net moments 14% too large on average, and gave moments to 13 of 22 that have no magnetic order. Its competing phases and elements may have used any of our builds. Put on one zero, their energies agreed within 0.13 meV per atom in nine of ten, but about one magnetic run in fifty ended in another state."}, "notes": ["r²SCAN puts the magnetic metals Cr, Fe and Co too low in energy beside many of their compounds, so one that has been made can seem unstable, most of all where that element is among its competing phases."], "structure": {"cell": {"a": 14.239, "c": 9.754}, "sites": [["La", "18f", 0.0209, 0.438, 0.6569], ["La", "18f", 0.051, 0.8795, 0.3254], ["Y", "3a", 0, 0, 0], ["Co", "3b", 0, 0, 0.5], ["Co", "18f", 0.0388, 0.8474, 0.8309]], "relaxed_in": "r²SCAN", "starting_structure": "a calculated one from the Alexandria database"}, "values": {"magnetic_order": "none", "kind_of_order_is_decided_in_this_method": true, "net_moment_μB_per_formula_unit": 0.0}, "ground_state": {"method": "r²SCAN", "program": "dft", "energy_above_hull_meV_per_atom": 118}, "notes_on_the_results": {"notes": ["No lower state came from starting with parallel or opposed spins."]}}